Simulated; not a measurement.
{"material": "amorphous SiO₂/largely crystalline HfO₂ with an oxide layer of 75% Al and 25% Ti", "family": "dipole layers between amorphous silica and largely crystalline hafnia", "design": {"dopant": "Al", "codopant": "Ti", "share": 25}, "added_cations_1e14_per_cm2": {"Al": 5.44, "Ti": 1.81}, "method": "Learned potentials made this structure. NEP89 quenched the two films, and PET-MAD relaxed them, and then, with every mass set to 25 u, melted the middle of the stack at 5000 K, held it at 3200 K for 4.5 ps, cooled it to 1400 K in 9 ps and then to 100 K, and relaxed it. r²SCAN at 500 eV (PAW, Γ point, dipole correction) then relaxed it for up to 12 steps, towards 0.12 eV/Å. Atoms tagged 0 stayed where the potentials put them, and those tagged 2 moved as one body. The undoped stacks' and crystalline oxides' values were calculated beforehand in the DFT code, with the same PAW files. A threshold shift is the vacuum step of a blank, which is the same stack with a layer of HfO₂, less this stack's.", "check_against_measurements": "This method missed its check: for six elements, differences between mean shifts were 0.32 V off, where 0.25 was allowed and predicting no change gives 0.44. That supports a large change's direction, and not its size. The other quantities are unchecked. Measured with Al alone, in other stacks: +40 mV for each 10¹⁴/cm² (Suarez-Segovia et al., IEEE Electron Device Letters), and +0.12 V for 0.56 nm of its oxide (Zheng et al., IEEE Transactions on Electron Devices, 2022). Measured with Ti alone, in other stacks: about +0.25 V for 1 nm of its oxide (Maeng et al., Applied Physics Letters 96, 082905, 2010).", "limits": "There is no silicon channel, gate metal or fixed charge, and the layer was put at the interface by hand. The potentials have no explicit long-range electrostatics. PET-MAD's energies favour large dipoles more than r²SCAN's do, so it probably exaggerates differences between layers. The slab's free faces can set its gap. The melt's height is fixed by an assumed volume for each oxide, which the added thickness mostly repeats.", "note": "This is one small glass. Its step scatters from glass to glass by 0.6 to 1.2 V, depending on the layer, so only the mean of many is a prediction. A state's shares are as the DFT code divides it among the atoms, and another division would give other shares.", "zero_of_the_shifts": "The blank only adds HfO₂ to HfO₂, which should shift nothing, yet its vacuum step lies 0.26 ± 0.05 V from that of the stack with no layer, for an unknown cause. So the zero of these shifts is unsure by about that much, and those from the blank were mostly more negative than the measured ones.", "threshold_shift_of_all_cells_V": {"mean": 0.167, "standard_error": 0.069, "cells": 128, "mean_from_the_stack_with_no_layer": 0.431}, "r2SCAN": {"vacuum_step_hafnia_less_silica_eV": -1.304, "slab_gap_eV": 3.184, "highest_filled_state_shares": {"Si": 0.0, "O": 0.96, "Hf": 0.04, "Ti": 0.0, "Al": 0.0}, "lowest_empty_state_shares": {"Si": 0.0, "O": 0.19, "Hf": 0.03, "Ti": 0.78, "Al": 0.01}, "threshold_shift_V": -0.389, "largest_force_left_eV_per_angstrom": 0.096, "dopants": {"Al": {"effective_coordination_number": 4.11, "oxygen_bond_angstrom": 1.793, "share_of_its_oxygens_on_Si": 0.45, "share_of_its_oxygens_on_Hf": 0.55}, "Ti": {"effective_coordination_number": 3.85, "oxygen_bond_angstrom": 1.849, "share_of_its_oxygens_on_Si": 0.14, "share_of_its_oxygens_on_Hf": 0.71}}, "Si_O_Si_bridges": 40, "oxygens_on_one_Si": 17, "O_O_bonds": 0}, "structure_from_the_learned_potentials": {"cell_angstrom": [10.5, 10.5, 29.0], "elements": "Si O O O O O Si O O O O O Si Si O Si O O O Si O O O Si O Si Si Si O O Si Si O Si Si Si O O O Si Si O Si O O Si O O O O O Si O Si O O O O Si O Si O Si O O O O O O O O O O O O O O O Hf Hf O O O O O Hf Hf Hf Hf O O O O O O O Hf O Hf Hf O Hf O Hf Hf O O O O O Hf O O O O O O Hf O O O Hf O O Hf Hf O Hf O O Hf O Hf Hf O Hf O O O O O O Hf Hf O Ti O Al O O O O O Ti Al Al O O Al Al Al O O O O", "tags": "110111110011111110000100100001110110001000001000001010101010001011100111111222121221212111212211212222212221112112122112121111122212212211122211111111111111111111111", "positions_angstrom": [[0.521, 1.49, 11.72], [1.084, 5.191, 19.734], [5.498, 1.942, 7.963], [4.977, 7.644, 12.014], [2.13, 1.073, 11.865], [3.513, 8.005, 9.909], [2.474, 6.846, 9.569], [10.35, 7.679, 15.609], [8.62, 5.064, 6.863], [3.021, 6.167, 8.169], [7.226, 2.399, 12.587], [10.07, 6.064, 11.092], [4.77, 8.585, 10.695], [7.129, 3.956, 12.898], [5.553, 4.495, 13.06], [7.655, 8.661, 12.856], [7.855, 4.95, 11.876], [2.45, 4.68, 5.96], [6.457, 4.384, 8.192], [3.416, 8.642, 6.424], [3.221, 0.674, 7.603], [8.126, 5.971, 9.447], [1.993, 8.897, 7.22], [6.089, 3.212, 7.14], [6.927, 10.026, 12.417], [8.752, 9.887, 7.485], [2.376, 6.126, 6.654], [6.188, 8.374, 7.975], [5.011, 3.895, 6.137], [3.846, 1.803, 10.074], [0.92, 6.388, 11.899], [3.673, 1.004, 11.448], [9.232, 0.253, 6.186], [8.482, 6.174, 11.006], [8.171, 8.925, 18.217], [0.744, 7.982, 7.746], [3.233, 3.182, 7.956], [9.786, 8.64, 7.658], [1.047, 7.57, 9.265], [7.53, 5.58, 7.979], [8.826, 3.444, 6.764], [0.48, 1.343, 7.803], [0.002, 1.269, 6.243], [3.533, 9.895, 5.394], [2.173, 5.972, 10.903], [3.462, 3.5, 6.356], [7.404, 2.807, 6.293], [4.726, 8.61, 7.357], [8.807, 0.345, 8.804], [3.287, 2.171, 5.449], [9.025, 8.995, 13.704], [3.953, 1.818, 8.504], [0.264, 2.759, 12.705], [2.821, 0.724, 5.996], [0.904, 5.423, 13.197], [9.991, 2.781, 5.836], [4.584, 1.75, 12.615], [9.069, 2.975, 8.306], [5.054, 7.867, 13.633], [6.768, 6.92, 7.557], [9.789, 1.638, 8.863], [0.836, 6.633, 6.816], [1.016, 3.858, 13.658], [7.237, 9.408, 7.311], [4.342, 10.064, 11.221], [0.026, 1.963, 10.252], [10.268, 0.132, 12.025], [3.229, 7.18, 5.743], [1.272, 0.677, 5.482], [8.03, 7.621, 11.649], [7.109, 2.396, 16.911], [5.997, 8.578, 9.608], [0.925, 6.748, 17.844], [9.074, 5.19, 19.848], [8.959, 1.856, 19.943], [10.15, 5.26, 23.557], [2.093, 5.266, 23.596], [7.661, 3.518, 21.788], [2.636, 1.691, 18.152], [0.945, 0.01, 23.177], [0.15, 3.914, 15.054], [10.187, 3.51, 21.6], [2.094, 8.76, 23.596], [7.81, 9.011, 16.557], [4.894, 5.272, 23.538], [0.14, 10.33, 19.532], [3.525, 8.765, 22.062], [0.001, 3.398, 19.48], [2.504, 5.108, 18.292], [1.756, 10.318, 17.984], [4.896, 1.771, 23.54], [1.097, 8.529, 19.74], [10.187, 7.012, 21.6], [4.936, 7.017, 21.58], [1.079, 1.642, 19.636], [9.152, 5.227, 16.694], [8.778, 5.268, 22.084], [3.755, 4.997, 19.875], [8.777, 1.768, 22.084], [0.945, 7.013, 23.179], [7.663, 7.02, 21.789], [6.186, 0.02, 23.172], [4.895, 8.769, 23.536], [2.78, 10.112, 15.113], [0.946, 3.512, 23.179], [2.407, 0.012, 21.778], [4.935, 3.515, 21.584], [3.679, 6.754, 17.78], [2.15, 5.663, 15.952], [3.77, 1.78, 19.912], [6.187, 3.519, 23.171], [6.899, 4.203, 18.83], [4.544, 0.537, 17.736], [7.335, 5.27, 23.601], [3.842, 9.047, 19.771], [2.409, 3.515, 21.782], [10.15, 8.768, 23.556], [5.242, 1.898, 16.322], [6.334, 1.802, 19.485], [2.096, 1.761, 23.596], [3.057, 1.369, 15.958], [6.187, 7.02, 23.169], [6.446, 5.706, 16.537], [4.858, 3.599, 15.221], [2.582, 8.475, 18.393], [9.414, 9.684, 15.7], [6.823, 9.477, 18.906], [3.526, 1.764, 22.064], [7.337, 1.771, 23.606], [7.659, 0.021, 21.79], [5.101, 3.503, 19.528], [7.334, 8.771, 23.602], [3.525, 5.267, 22.064], [5.317, 0.031, 19.51], [2.406, 7.015, 21.777], [8.777, 8.77, 22.083], [9.078, 8.813, 19.925], [9.236, 1.155, 15.411], [4.078, 3.323, 17.798], [4.934, 0.018, 21.583], [10.154, 1.762, 23.553], [10.185, 0.008, 21.597], [10.177, 6.866, 19.536], [8.933, 3.035, 15.848], [9.552, 9.927, 17.852], [0.304, 6.099, 16.097], [2.573, 3.508, 13.596], [0.176, 9.286, 12.998], [5.84, 0.929, 14.774], [0.931, 9.928, 14.492], [4.632, 6.595, 14.678], [8.404, 7.246, 18.287], [6.653, 7.908, 13.916], [7.707, 5.572, 17.765], [3.436, 6.852, 16.02], [5.9, 5.043, 14.988], [0.994, 7.916, 12.375], [2.882, 8.534, 16.273], [7.768, 2.487, 18.669], [6.308, 1.001, 13.102], [4.248, 3.325, 13.563], [1.486, 3.39, 17.914], [4.119, 9.134, 13.99], [9.328, 2.99, 17.832], [7.557, 4.217, 14.495]]}, "structure_after_r2SCAN": {"cell_angstrom": [10.5, 10.5, 29.0], "elements": "Si O O O O O Si O O O O O Si Si O Si O O O Si O O O Si O Si Si Si O O Si Si O Si Si Si O O O Si Si O Si O O Si O O O O O Si O Si O O O O Si O Si O Si O O O O O O O O O O O O O O O Hf Hf O O O O O Hf Hf Hf Hf O O O O O O O Hf O Hf Hf O Hf O Hf Hf O O O O O Hf O O O O O O Hf O O O Hf O O Hf Hf O Hf O O Hf O Hf Hf O Hf O O O O O O Hf Hf O Ti O Al O O O O O Ti Al Al O O Al Al Al O O O O", "tags": "110111110011111110000100100001110110001000001000001010101010001011100111111222121221212111212211212222212221112112122112121111122212212211122211111111111111111111111", "positions_angstrom": [[0.61, 1.211, 11.665], [1.494, 4.596, 19.684], [5.498, 1.942, 7.963], [5.127, 7.381, 11.969], [2.224, 0.84, 11.729], [3.534, 7.896, 9.985], [2.475, 6.784, 9.572], [10.594, 7.126, 15.562], [8.62, 5.064, 6.863], [3.021, 6.167, 8.169], [7.398, 2.045, 12.402], [10.183, 5.692, 11.022], [4.854, 8.395, 10.715], [7.32, 3.582, 12.803], [5.754, 4.117, 13.053], [7.834, 8.35, 12.819], [7.97, 4.634, 11.787], [2.45, 4.68, 5.96], [6.457, 4.384, 8.192], [3.416, 8.642, 6.424], [3.221, 0.674, 7.603], [8.187, 5.869, 9.423], [1.993, 8.897, 7.22], [6.089, 3.212, 7.14], [7.108, 9.684, 12.318], [8.752, 9.887, 7.485], [2.376, 6.126, 6.654], [6.188, 8.374, 7.975], [5.011, 3.895, 6.137], [3.959, 1.687, 10.074], [1.016, 6.043, 11.843], [3.783, 0.814, 11.406], [9.232, 0.253, 6.186], [8.602, 5.884, 10.967], [8.532, 8.328, 18.221], [0.744, 7.982, 7.746], [3.233, 3.182, 7.956], [9.786, 8.64, 7.658], [1.065, 7.55, 9.269], [7.53, 5.58, 7.979], [8.826, 3.444, 6.764], [0.48, 1.343, 7.803], [0.002, 1.269, 6.243], [3.533, 9.895, 5.394], [2.243, 5.75, 10.792], [3.462, 3.5, 6.356], [7.404, 2.807, 6.293], [4.726, 8.61, 7.357], [8.807, 0.345, 8.804], [3.287, 2.171, 5.449], [9.204, 8.656, 13.673], [3.953, 1.818, 8.504], [0.389, 2.407, 12.738], [2.821, 0.724, 5.996], [1.062, 5.038, 13.107], [9.991, 2.781, 5.836], [4.732, 1.469, 12.588], [9.069, 2.975, 8.306], [5.253, 7.496, 13.599], [6.768, 6.92, 7.557], [9.789, 1.638, 8.863], [0.836, 6.633, 6.816], [1.212, 3.502, 13.622], [7.237, 9.408, 7.311], [4.475, 9.881, 11.242], [0.025, 1.821, 10.28], [10.426, -0.185, 11.964], [3.229, 7.18, 5.743], [1.272, 0.677, 5.482], [8.208, 7.313, 11.634], [7.414, 1.923, 16.837], [6.043, 8.472, 9.605], [1.235, 6.143, 17.785], [9.489, 4.552, 19.819], [9.354, 1.238, 19.863], [10.573, 4.613, 23.503], [2.516, 4.618, 23.542], [8.084, 2.87, 21.734], [2.994, 1.096, 18.11], [1.368, -0.637, 23.123], [0.392, 3.524, 15.04], [10.61, 2.862, 21.546], [2.517, 8.112, 23.542], [8.118, 8.414, 16.57], [5.318, 4.624, 23.484], [0.511, 9.74, 19.478], [3.948, 8.117, 22.008], [0.376, 2.804, 19.417], [2.898, 4.483, 18.251], [2.112, 9.72, 17.901], [5.319, 1.124, 23.486], [1.464, 7.925, 19.692], [10.61, 6.364, 21.546], [5.359, 6.369, 21.526], [1.466, 1.036, 19.585], [9.378, 4.677, 16.653], [9.201, 4.62, 22.03], [4.162, 4.382, 19.819], [9.201, 1.12, 22.03], [1.368, 6.365, 23.125], [8.086, 6.372, 21.735], [6.609, -0.628, 23.118], [5.318, 8.122, 23.482], [2.969, 9.598, 15.172], [1.37, 2.864, 23.125], [2.83, -0.636, 21.724], [5.358, 2.868, 21.53], [3.98, 6.152, 17.674], [2.411, 5.118, 15.825], [4.174, 1.143, 19.855], [6.611, 2.871, 23.117], [7.269, 3.625, 18.81], [4.914, -0.033, 17.633], [7.758, 4.622, 23.547], [4.216, 8.434, 19.684], [2.833, 2.868, 21.728], [10.573, 8.12, 23.502], [5.536, 1.41, 16.251], [6.732, 1.186, 19.389], [2.52, 1.114, 23.542], [3.349, 0.873, 15.933], [6.611, 6.372, 23.115], [6.688, 5.206, 16.505], [5.09, 3.169, 15.212], [2.92, 7.867, 18.343], [9.682, 9.139, 15.688], [7.184, 8.866, 18.915], [3.95, 1.117, 22.01], [7.761, 1.124, 23.552], [8.082, -0.626, 21.736], [5.491, 2.873, 19.488], [7.758, 8.123, 23.548], [3.949, 4.619, 22.01], [5.664, -0.568, 19.431], [2.83, 6.367, 21.723], [9.2, 8.123, 22.029], [9.46, 8.204, 19.873], [9.528, 0.634, 15.413], [4.435, 2.73, 17.767], [5.357, -0.63, 21.529], [10.578, 1.114, 23.499], [10.609, -0.64, 21.543], [10.548, 6.247, 19.49], [9.197, 2.51, 15.793], [9.891, 9.345, 17.818], [0.576, 5.544, 16.057], [2.764, 3.156, 13.546], [0.338, 8.974, 12.945], [6.142, 0.565, 14.642], [1.148, 9.474, 14.463], [4.878, 6.176, 14.596], [8.754, 6.648, 18.284], [6.843, 7.588, 13.876], [7.964, 5.037, 17.712], [3.675, 6.304, 15.93], [6.17, 4.584, 14.939], [1.079, 7.559, 12.34], [3.094, 7.947, 16.218], [8.147, 1.914, 18.601], [6.472, 0.668, 12.949], [4.437, 2.977, 13.571], [1.847, 2.793, 17.864], [4.32, 8.751, 14.004], [9.692, 2.412, 17.754], [7.798, 3.764, 14.399]]}, "run_times": ["melt and quench of 2 cells with the learned potential PET-MAD, 64 runs (165 atoms): 2,324 to 6,083 s each on 4 vCPUs (AMD EPYC, Intel Xeon).", "r²SCAN relaxation, 128 runs (165 atoms): 109 to 715 s each on 16 vCPUs (AMD EPYC, Intel Xeon).", "HSE06 single point, 4 runs (165 atoms): 461 to 932 s each on 16 vCPUs (AMD EPYC, Intel Xeon)."]}